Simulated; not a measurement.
{"formula": "LaCoZn2Ga", "space_group": "P4/mmm", "property": "relaxed structure and formation energy", "method": {"name": "r²SCAN", "program": "dft", "known_error": "On magnetic metals in our tests, it missed measured formation enthalpies by 0.08 eV per atom and volumes by 2% on average. Its competing phases and elements may have used any of our builds. Put on one zero, their energies agreed within 0.13 meV per atom in nine of ten, but about one magnetic run in fifty ended in another state."}, "notes": ["A learned potential took the relaxation's first steps, and DFT finished it. No distortion of lower symmetry was looked for, except any that an order of spins or orbitals brings, so the crystal may be unstable against one.", "The hull is built from a list of measured and predicted phases of these elements, in the same method. Most of those were relaxed by a learned potential and then loosely by DFT, which in a few left the potential's cell as it was.", "In our tests the cohesive energies of 22 transition metals missed by 0.4 eV per atom on average, and a compound carries its elements' errors in proportion.", "The states at the Fermi level are averaged over about 0.1 eV.", "Our list of phases has no other structure of this formula, so none was compared.", "r²SCAN puts the magnetic metals Cr, Fe and Co too low in energy beside many of their compounds, so one that has been made can seem unstable, most of all where that element is among its competing phases. In our tests, the formation energies of CoSb, Co₂P, Zr₂Co, HfCo₂, FeGe, FeSi and Cr₃Si lay about 0.1 to 0.2 eV per atom above measured ones, but those of Pt's alloys with Cr or Fe (CrPt₃, FePt, FePt₃ and Fe₃Pt) lay about as far below.", "r²SCAN can give a metal moments that are too large, or that the real one lacks, and can choose the wrong order."], "values": {"formation_energy_eV_per_atom": -0.305, "energy_above_hull_meV_per_atom": 131, "cohesive_energy_eV_per_atom": 3.19, "band_gap_eV": 0.0, "states_at_fermi_level_per_eV_per_atom": 0.32, "unenhanced_sommerfeld_coefficient_mJ_per_K2_per_mol_of_atoms": 0.76, "density_g_per_cm3": 6.9, "volume_Å3_per_atom": 19.18, "magnetic_order": "ferromagnetic", "kind_of_order_is_decided_in_this_method": true, "net_moment_μB_per_formula_unit": 0.88, "dimensions_of_bonding": 3, "is_polar": false, "nearest_neighbours_Å": {"Co–Ga": 2.26, "Co–Zn": 2.3, "La–Zn": 3.23}, "neighbours": {"La": "8 Zn at 3.23 Å and 4 Ga at 3.26 Å [cuboctahedron]", "Co": "2 Ga at 2.26 Å and 4 Zn at 2.30 Å", "Zn": "2 Co at 2.30 Å (180° apart), 4 La at 3.23 Å and 4 Ga at 3.23 Å", "Ga": "2 Co at 2.26 Å (180° apart), 8 Zn at 3.23 Å and 4 La at 3.26 Å"}, "shortest_distances_of_other_pairs_Å": {"Zn–Zn": 3.26, "La–Co": 3.96}, "lowest_mixture_of_other_formulas": [{"formula": "LaZn3Ga", "space_group": "I4mm", "share_of_atoms": 0.5, "formation_energy_eV_per_atom": -0.495, "structure_is_from": "Alexandria"}, {"formula": "LaZnGa", "space_group": "P6_3mc", "share_of_atoms": 0.3, "formation_energy_eV_per_atom": -0.627, "structure_is_by_analogy": true}, {"formula": "Co", "share_of_atoms": 0.2}], "energy_above_that_mixture_meV_per_atom": 131}, "structure": {"cell": {"a": 4.606, "c": 4.52}, "sites": [["La", "1a", 0, 0, 0], ["Co", "1d", 0.5, 0.5, 0.5], ["Zn", "2e", 0, 0.5, 0.5], ["Ga", "1c", 0.5, 0.5, 0]], "relaxed_in": "r²SCAN", "before_relaxation": {"source": "a calculated one from the Alexandria database", "space_group": "P4/mmm", "cell": {"a": 4.641, "c": 4.549}, "sites": [["La", "1a", 0, 0, 0], ["Co", "1d", 0.5, 0.5, 0.5], ["Zn", "2e", 0, 0.5, 0.5], ["Ga", "1c", 0.5, 0.5, 0]]}}, "notes_on_the_results": {"notes": ["The formation energy is relative to double hcp La, ferromagnetic fcc Co (lower in r²SCAN than its usual form), hcp Zn and α-Ga."]}, "run_times": {"relaxation_and_ground_state": ["The learned potential PET-OMat, first guess at the structure, which DFT may not use (5 atoms): 14 s on 4 vCPUs (Intel Xeon).", "r²SCAN single point, 11 runs: from 5 s (5 atoms, 432 k-points, light settings) to 26 s (10 atoms, 448 k-points, spin-polarised) on 4 vCPUs (AMD EPYC), summing to 2.6 min.", "r²SCAN single point (20 atoms, 160 k-points, spin-polarised, light settings): 17 s on 16 vCPUs (AMD EPYC).", "r²SCAN relaxation (5 atoms, 392 k-points, spin-polarised, 5 steps): 16 s on 4 vCPUs (AMD EPYC).", "r²SCAN relaxation (10 atoms, 200 k-points, spin-polarised, 4 steps): 12 s on 16 vCPUs (AMD EPYC).", "r²SCAN single point with band energies (5 atoms, 896 k-points, bands at 210 k-points, spin-polarised): 10 s on 16 vCPUs (AMD EPYC).", "Together these used 23 vCPU-minutes."]}}